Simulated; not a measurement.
{"formula": "NaGeBr3", "space_group": "R3c", "property": "Bader charges", "method": {"name": "r²SCAN+rVV10, with Bader's analysis of the density", "program": "our DFT code", "known_error": "In our tests on over 100 crystals, our DFT code's and VASP's mean charges of an element differed by 0.01 e in the median, and by about 0.3 e at most, in perchlorates, where our DFT code's match a calculation with all the electrons."}, "notes": ["A Bader charge is not an oxidation state: in a salt it's usually smaller, and in an alloy it also counts how the atoms share the space.", "Our own script averages the atoms' charges, and gives any maximum of the density on a bond between two like atoms of a non-metal or metalloid to those atoms.", "The remaining notes are on the crystal's structure and ground state.", "The gap of a halide in r²SCAN+rVV10 is typically 25 to 35% too narrow, by our tests."], "caution": "The crystal's structure or ground state is in some doubt; see the notes after the results.", "values": {"mean_charges_e": {"Na": 0.88, "Ge": 1.0, "Br": -0.63}, "mean_basin_volumes_Å3": {"Na": 9.8, "Ge": 18.8, "Br": 39.5}}, "structure": {"cell": {"a": 7.044, "c": 20.654}, "sites": [["Na", "6a", 0, 0, 0], ["Ge", "6a", 0, 0, 0.1947], ["Br", "18b", 0.0095, 0.3571, 0.4228]], "relaxed_in": "r²SCAN+rVV10", "starting_structure": "a calculated one from the Alexandria database"}, "ground_state": {"method": "r²SCAN+rVV10", "program": "our DFT code", "energy_above_hull_meV_per_atom": 19, "magnetic_order": "none"}, "notes_on_the_results": {"notes": ["The remaining notes are on the crystal's structure and ground state.", "Another structure of this formula, one built by analogy with a form of RbGeBr₃, in space group Pna2_1, lies 12 meV per atom below the crystal."]}, "run_times": {"this_property": ["Our DFT code, r²SCAN+rVV10 single point with Bader charges (10 atoms, 162 k-points): 48 s on 4 vCPUs (Intel Xeon)."]}}